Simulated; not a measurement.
{"formula": "CuAlS2", "space_group": "I-42d", "property": "the gap and the moments in a hybrid functional", "method": {"name": "a hybrid functional, starting from the crystal as relaxed in r²SCAN", "program": "dft", "settings": {"hybrid": "r2SCAN0"}, "run_in": "r²SCAN0", "as_run": ["The DFT code calculated the crystal as relaxed in r²SCAN, with no atom moved, in r²SCAN0, which has 25% exact exchange at every range, with the rest of exchange and correlation from r²SCAN."], "in_general": "Bands and any moments are made self-consistent in the hybrid from the ground state's magnetic order, with atoms held and without spin–orbit coupling. The less a crystal screens, the more exact exchange it needs. In our tests against 125 nonmagnetic solids' measured gaps, HSE06 was mostly nearer where PBE0 gave under 5 eV, which averaged 0.5 too wide. PBE0 was nearer above. Beyond 6.5 eV both fell short. The DFT code gives the levels and the moments, and our own scripts find the band edges among them."}, "notes": ["The DFT code calculated the crystal as relaxed in r²SCAN, with no atom moved, in r²SCAN0, which has 25% exact exchange at every range, with the rest of exchange and correlation from r²SCAN."], "values": {"band_gap_by_r²SCAN0_in_eV": 4.07}, "structure": {"cell": {"a": 5.294, "c": 10.478}, "sites": [["Cu", "4a", 0, 0, 0], ["Al", "4b", 0, 0, 0.5], ["S", "8d", 0.2568, 0.25, 0.125]], "relaxed_in": "r²SCAN", "starting_structure": "a measured one from the Crystallography Open Database"}, "notes_on_the_results": {"notes": ["Band gap (r²SCAN0): 4.07 eV, direct, at Γ. r²SCAN's own gap is 2.28 eV, and direct."]}, "run_times": {"this_calculation": ["r²SCAN0 single point with band energies (8 atoms, 75 k-points, bands at 5 k-points): 48 s on 16 vCPUs (AMD EPYC)."]}}